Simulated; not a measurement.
{"formula": "LuVO4", "space_group": "I4_1/amd", "property": "point defect", "of": {"defect": "Cl on O's site"}, "method": {"name": "r²SCAN supercell at one k-point, searched from several starting structures in PBEsol, relaxed in VASP, given its energies by single points in our DFT code, corrected for its size, and set against HSE06's band edges", "program": "VASP 6.6.1 for the supercells' structures, with our DFT code for their energies, our DFT code for the band edges and the permittivity, and pydefect 0.10.1 for the correction", "known_error": "Twenty donors' levels were 0.15 eV from measured ones on average, but the seven deeper than 0.1 eV were 0.4 off and the worst 1.4; formation energies were 0.5 eV off for Schottky and Frenkel pairs, nearly all in halides, and a like calculation of neutral oxygen vacancies was 0.8 eV off. All those tests but the oxygen vacancies' had VASP's energies for the supercells, and not our DFT code's. The cells weren't relaxed again in our DFT code, which would usually change the energies only slightly. A capture's relaxation and emission peak are more sensitive to that."}, "notes": ["Charges from +1 to −1 were calculated, in a supercell of 72 atoms whose images lie 9.9 Å apart. There, at one mean-value k-point, away from Γ, VASP relaxed eight defect structures with PBEsol, and then, with r²SCAN, the best at each charge that the defect held. A relaxation stops, often at its first step in the second functional, once it is predicted to gain under 4 meV more in the first or 8 meV in the second, and that gain is counted. One that runs out of steps may have up to 50 meV left. The size correction (after Kumagai and Oba) uses a static permittivity of 9.4 to 16.0 by axis.", "Only the nearest neighbours are listed, so longer bonds may be left out. In such a compound of V, HSE06's gap may be too wide as well as too narrow, and the levels' depths err with it. The edges' error also passes into the formation energies of charged states, and of those with a shallow or localised carrier.", "The remaining notes are on the crystal's structure and ground state.", "In our tests on thirteen oxides of pentavalent V, the gap in r²SCAN was from 13% narrower than the measured one to 30% wider, and more often wider."], "caution": "Some of these results are doubtful; see the notes after them.", "values": {"host_band_gap_eV": 4.48, "stable_charges": [1, 0], "further_charges_may_be_stable": true, "transition_levels": [{"charges": "+1/0", "above_valence_band_eV": 3.36, "below_conduction_band_eV": 1.12}], "formation_energy_with_fermi_level_at_valence_band_top_eV": {"+1": -1.18, "0": 2.18}, "formation_energy_with_fermi_level_in_mid_gap_eV": 1.06, "growth_for_these_energies": {"favours_the_defect": "most", "chemical_potentials_from_elements_at_0_K_eV": {"Cl": -1.41, "O": -2.71}, "in_equilibrium_with": ["solid LuCl₃ from Alexandria", "solid V₄O₇ from the Materials Project", "solid LuOCl (structure by analogy)"]}, "unpaired_electrons": {"+1": 0, "0": 1}, "capture_of_a_carrier": {"charge_before": 0, "captures": "hole", "zero_phonon_line_eV": 3.36, "relaxation_energy_eV": 0.93, "mean_phonon_energy_meV": 75, "huang_rhys_factor": 12.3, "classical_barrier_to_nonradiative_capture_eV": 1.59, "emission_peak_if_radiative_eV": 2.43, "emission_width_at_300_K_eV": 0.66}}, "structure": {"origin_choice": 2, "cell": {"a": 7.016, "c": 6.215}, "sites": [["Lu", "4a", 0, 0.75, 0.125], ["V", "4b", 0, 0.25, 0.375], ["O", "16h", 0, 0.0631, 0.1996]], "relaxed_in": "r²SCAN", "starting_structure": "a measured one from the Crystallography Open Database"}, "ground_state": {"method": "r²SCAN", "program": "our DFT code", "energy_above_hull_meV_per_atom": 0, "magnetic_order": "none"}, "notes_on_the_results": {"notes": ["Aligned by the mean electrostatic potential, HSE06's valence-band top lies 0.68 eV below r²SCAN's, and its conduction-band bottom 0.51 eV above r²SCAN's, whose gap is 3.28 eV with the supercell's settings. Unless it is said below, a deep level stays put while those edges move, so its depth changes by that edge's shift.", "The formation energies and levels are from single points in our DFT code with r²SCAN, at the same k-point, on the structures that VASP relaxed: the perfect cell's and the defect's at charges of +1 and 0. The elements' energies are our DFT code's too, as the chemical potentials are. The structures, the spins, the orbitals that decide which states count and the relaxation that follows a capture are VASP's. So are r²SCAN's own gap and band edges above, and the energy by which the perfect crystal traps a carrier, which therefore compares only roughly with the energies here. Any other structure's energy is VASP's, plus the two codes' difference at the nearest of those charges.", "At a charge of +1, it has 1 V at 2.12 Å and 2 Lu at 2.54 to 2.71 Å, where O had 1 V at 1.71 Å and 2 Lu at 2.24 to 2.41 Å. At a charge of 0, with one unpaired electron and 86% of the atoms' spin on one V, it has 1 V at 2.20 Å and 2 Lu at 2.50 to 2.68 Å, where O had 1 V at 1.71 Å and 2 Lu at 2.24 to 2.41 Å.", "At a charge of 0 the defect can capture a hole from the valence-band top, which frees 3.36 eV. The atoms then move, by 2.7 amu^½ Å in mass-weighted distance, and give 0.93 eV to phonons, so the emission peaks at 2.43 eV. Of that relaxation, 0.27 eV is the correction for the cell's size, mostly for the ions' polarisation beyond it. The motion and its forces are only those within the cell. By the forces that set off that motion, the phonons' mean energy is 75 meV, and so the Huang–Rhys factor is 12. That makes the band 0.62 eV wide at half its height in the cold, and 0.66 eV at 300 K. The two states' parabolas cross 1.6 eV up, which is the classical barrier to capture without light. Any error in HSE06's gap passes into these energies. Stiff modes rule the phonons' mean energy, so the Huang–Rhys factor is a lower bound. The hole is taken from its band's edge, though by this method it first traps itself in this crystal, by perhaps 0.29 eV, which would lower the zero-phonon line by as much. In our tests in GaN, this method's emission peaks were 0.15 to 0.9 eV too low.", "At a charge of −1 the extra electrons spread widely from each of the search's usual starting structures that settled in PBEsol, whose conduction band lies too low. So three distorted starting structures were relaxed again at a k-point where that band lies 0.26 eV higher. None gave a settled structure with those electrons localised in the gap. A DX centre isn't ruled out.", "Cl₂ and O₂ are taken as no richer than at 1000 K and 1 bar, and all else is at 0 K. With the Fermi level less than 1.18 eV above the valence-band top its energy is below zero, so it would form until it had pushed the Fermi level back."]}, "run_times": {"this_property": ["Our DFT code, r²SCAN single point, 4 runs: from 7 s (12 atoms, 4×4×4 k-mesh) to 2.0 min (72 atoms, 1 k-point, spin-polarised) on 4 vCPUs, summing to 3.4 min.", "Our DFT code, HSE06 single point (12 atoms, 32 k-points): 12 s on 16 vCPUs (AMD EPYC).", "Our DFT code, r²SCAN single point with band energies (12 atoms, 5×5×5 k-mesh, bands at 4 k-points): 6 s on 4 vCPUs (AMD EPYC).", "Our DFT code, r²SCAN DFPT Γ-point phonons, permittivity and Born charges with their ground state (12 atoms, 4×4×4 k-mesh, further k-points of its own for the field's response): 11 s on 16 vCPUs (AMD EPYC).", "pydefect, finite-size charge corrections, 10 runs: 2 s each on 4 vCPUs, summing to 20 s.", "Its runs, timed or not, include those on the perfect crystal, and any on an element, but not those behind its hull of competing phases."]}}